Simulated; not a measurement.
{"formula": "ZnO", "space_group": "P6_3mc", "property": "relaxed structure and ground state", "method": {"name": "SCAN", "program": "VASP 6.6.1", "in_general": "The crystal is relaxed with density functional theory in VASP, a plane-wave PAW code, using SCAN, a meta-GGA functional, with spin. DFT starts from a learned potential's guess (PET-MAD or PET-OMat) where that lies near the starting structure, and from the starting structure too where the guess goes far. A few collinear magnetic orders are tried wherever a moment survives, and the relaxation keeps the starting symmetry unless such an order lowers it. All this is at 0 K, for perfectly ordered crystals, without zero-point energy, spin–orbit coupling, a Hubbard U or long-range dispersion forces. VASP gives the energies, forces and stresses, and our own optimiser moves the atoms and the cell, with the stress corrected for the finite cutoff."}, "structure": {"cell": {"a": 3.23, "c": 5.206}, "sites": [["Zn", "2b", "1/3", "2/3", 0], ["O", "2b", "1/3", "2/3", 0.3793]], "relaxed_in": "SCAN", "starting_structure": "a measured one from the Crystallography Open Database", "before_relaxation": {"space_group": "P6_3mc", "cell": {"a": 3.249, "c": 5.206}, "sites": [["Zn", "2b", "1/3", "2/3", 0], ["O", "2b", "1/3", "2/3", 0.379]]}}, "values": {"volume_Å3_per_atom": 11.76, "density_g_per_cm3": 5.75, "formation_energy_eV_per_atom": -1.616, "band_gap_eV": 1.16, "least_direct_gap_eV": 1.16, "magnetic_order": "none"}, "measured": ["Measured at 298 K: a = 3.249 Å and c = 5.206 Å (Schreyer et al., Journal of Applied Crystallography, 2014; COD 2300450). The relaxed volume is 1.2% smaller. In the measured cell, the relaxed fractional coordinates put every atom within 0.01 Å of its measured place."], "notes_on_the_results": {"notes": ["Relaxed ZnO: space group P6_3mc, 4 atoms in the primitive cell, 11.76 Å³ per atom, 5.75 g/cm³", "Neighbours: Zn has 4 O at 1.97 Å [ZnO₄ tetrahedron]. O has 4 Zn at 1.97 Å. The shortest Zn–Zn distance is 3.20 Å.", "Formation energy: −1.616 eV per atom, from hcp Zn (space group P6_3/mmc) and O₂ molecules.", "Magnetism: no moments survive from a start with parallel spins.", "Band gap (SCAN): 1.16 eV, direct, at Γ."]}, "run_times": {"this_calculation": ["VASP, SCAN single point, 2 runs (4 atoms): 81 s (486 k-points) and 2.6 min (144 k-points, spin-polarised, light settings) on 4 vCPUs.", "The learned potential PET-OMat, finite-difference Hessian to precondition DFT's relaxation (4 atoms): 13 s on 4 vCPUs (AMD EPYC).", "VASP, SCAN relaxation (4 atoms, 144 k-points, 3 steps): 2.7 min on 4 vCPUs (Intel Xeon).", "VASP, SCAN single point with band energies (4 atoms, 245 k-points, bands at 128 k-points): 3.0 min on 4 vCPUs (Intel Xeon).", "Together these used 39 vCPU-minutes."]}}